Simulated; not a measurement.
{"formula": "Ti3Cu2Zn", "space_group": "P2/m", "property": "plasma frequency and Fermi velocity", "method": {"name": "r²SCAN", "program": "The DFT code and BoltzTraP2 26.3.1", "known_error": "In our tests on 28 metals, its plasma frequencies missed the measured ones by 13% in the median and were mostly too high, most of all in the magnets Fe and FeSn, at 1.7 and 2.6 times the measured."}, "notes": ["BoltzTraP2 interpolated the bands from 1634 irreducible k-points. The sums over the Fermi surface are at 300 K, without spin–orbit coupling. The plasma frequency is Drude's, unscreened. All electrons are taken to have one mean free path λ, which isn't calculated. Correlations that make electrons heavier are left out.", "These are the figures of the magnetic order that is given, and can change much with that order.", "The remaining notes are on the crystal's structure and ground state.", "r²SCAN can give a metal moments that are too large, or that the real one lacks, and can choose the wrong order."], "structure": {"cell": {"a": 4.677, "b": 2.846, "c": 6.75, "beta": 102.66}, "sites": [["Ti", "1a", 0, 0, 0], ["Ti", "2m", 0.2524, 0, 0.6541], ["Cu", "2n", 0.2633, 0.5, 0.3266], ["Zn", "1e", 0.5, 0.5, 0]], "relaxed_in": "r²SCAN", "starting_structure": "a calculated one from the Alexandria database"}, "values": {"plasma_frequency_eV": 3.26, "rms_fermi_velocity_1e5_m_per_s": 3.31, "resistivity_times_mean_free_path_1e-16_ohm_m2": 16.9, "lowest_plasma_frequency_eV": 2.41, "highest_plasma_frequency_eV": 4.04, "resistivity_times_mean_free_path_along_best_axis_1e-16_ohm_m2": 12.5, "resistivity_times_mean_free_path_along_worst_axis_1e-16_ohm_m2": 26.1, "spin_polarisation_of_current_percent": -17}, "ground_state": {"method": "r²SCAN", "program": "dft", "energy_above_hull_meV_per_atom": 32, "magnetic_order": "ferromagnetic"}, "notes_on_the_results": {"notes": ["The plasma frequency is 4.04 eV along b, 3.12 at 22° from the normal to the bc plane and 2.41 at 9° from [10−1], with a root mean square of 3.26.", "The resistivity times λ is 12.5 × 10⁻¹⁶ Ω m² along b, 16.8 at 22° from the normal to the bc plane and 26.1 at 8° from [10−1], with a harmonic mean of 16.9.", "The mean plasma frequency is 2.10 eV for the majority spin and 2.49 eV for the minority spin, which add in squares. In these sums the two spins have 0.32 and 0.22 states per eV and atom, with root-mean-square velocities of 2.77 and 3.95 × 10⁵ m/s. With one relaxation time, the current's spin polarisation is 17%, in favour of the minority spin.", "The remaining notes are on the crystal's structure and ground state.", "The crystal's relaxation began in space group Cmmm with 6 atoms in the primitive cell, and didn't keep that symmetry."]}, "run_times": {"this_property": ["r²SCAN single point with band energies, 6 runs (6 atoms, 1,056 k-points, spin-polarised): from 12 s (bands at 216 k-points) to 54 s (bands at 817 k-points) on 16 vCPUs, summing to 3.1 min.", "BoltzTraP2, band interpolation and Boltzmann transport, 3 runs (6 atoms, 10 bands): from 5 s (216 irreducible k-points) to 16 s (1,634 irreducible k-points) on 4 vCPUs (AMD EPYC), summing to 27 s.", "Together these used 52 vCPU-minutes."]}}